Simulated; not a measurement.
{"formula": "Ru5RhAl6", "space_group": "Cmmm", "property": "electric field gradients and quadrupole couplings", "method": {"name": "r²SCAN", "program": "dft", "known_error": "In our tests on 74 crystals, 83 quadrupole couplings of various elements lay typically 10% from the measured ones, and within 25% four times in five, though small ones can be far off."}, "notes": ["The gradients are for atoms at rest. Vzz is the tensor's principal value of largest size. A coupling is the size of eQVzz/h, for the isotope's tabulated quadrupole moment Q (Stone, IAEA, INDC(NDS)-0833, 2021). A site's number counts its element's sites in the structure's order."], "caution": "Some of these results are doubtful; see the notes after them.", "values": {"sites": {"Ru1": {"Vzz_1e21_V_per_m2": 2.43, "asymmetry": 0.06, "isotope": "101Ru", "quadrupole_coupling_size_MHz": 27.0, "highest_NQR_line_MHz": 8.1}, "Ru2": {"Vzz_1e21_V_per_m2": -1.33, "asymmetry": 0.1, "isotope": "101Ru", "quadrupole_coupling_size_MHz": 14.8, "highest_NQR_line_MHz": 4.43}, "Ru3": {"Vzz_1e21_V_per_m2": -1.04, "asymmetry": 0.3, "isotope": "101Ru", "quadrupole_coupling_size_MHz": 11.6, "highest_NQR_line_MHz": 3.42}, "Rh": {"Vzz_1e21_V_per_m2": 1.49, "asymmetry": 0.43}, "Al1": {"Vzz_1e21_V_per_m2": 0.41, "asymmetry": 0.82, "Vzz_axis": "along a", "isotope": "27Al", "quadrupole_coupling_size_MHz": 1.45, "highest_NQR_line_MHz": 0.393}, "Al2": {"Vzz_1e21_V_per_m2": 0.3, "asymmetry": 0.37, "Vzz_axis": "along its bonds to Rh and Ru", "isotope": "27Al", "quadrupole_coupling_size_MHz": 1.06, "highest_NQR_line_MHz": 0.311}}}, "structure": {"cell": {"a": 4.214, "b": 12.643, "c": 5.963}, "sites": [["Ru", "2a", 0, 0, 0], ["Ru", "4i", 0, 0.3341, 0], ["Ru", "4j", 0, 0.3339, 0.5], ["Rh", "2d", 0, 0, 0.5], ["Al", "4l", 0, 0.5, 0.2499], ["Al", "8n", 0, 0.1676, 0.25]], "relaxed_in": "r²SCAN", "starting_structure": "a calculated one from the Alexandria database"}, "ground_state": {"method": "r²SCAN", "program": "dft", "energy_above_hull_meV_per_atom": 2, "magnetic_order": "none"}, "notes_on_the_results": {"notes": ["At Al2, a coarser mesh of k-points changes the gradient by 6%.", "By Löwdin's projections, Al1's p orbital along the axis of Vzz holds 0.71 electrons, and the two across it 0.71 each on average; Al2's p orbital along the axis of Vzz holds 0.71 electrons, and the two across it 0.71 each on average. These counts move charge from anions to cations, so they compare only between sites with like neighbours, and to about 0.03 electron. In our tests an imbalance of under 0.2 electron followed the gradient poorly.", "At Ru1, Ru2, Ru3 and Rh, a coarser mesh of k-points may change the gradient by up to a quarter, or by 0.04 × 10²¹ V/m² where it is small.", "Where the asymmetry is near 1, Vzz's sign and axis say little."]}, "run_times": {"this_property": ["r²SCAN single point with electric field gradients (12 atoms, 1,200 k-points): 12 s on 16 vCPUs (AMD EPYC).", "r²SCAN single point with electric field gradients (12 atoms, 540 k-points): 26 s on 4 vCPUs (AMD EPYC).", "r²SCAN single point (12 atoms, 540 k-points): 29 s on 4 vCPUs (AMD EPYC).", "Together these used 6.9 vCPU-minutes."]}}